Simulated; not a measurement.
{"formula": "Pa2H5", "space_group": "Ibam", "property": "electric field gradients and quadrupole couplings", "method": {"name": "r²SCAN", "program": "dft", "known_error": "In our tests on 74 crystals, 83 quadrupole couplings of various elements lay typically 10% from the measured ones, and within 25% four times in five, though small ones can be far off."}, "notes": ["The gradients are for atoms at rest. Vzz is the tensor's principal value of largest size. A coupling is the size of eQVzz/h, for the isotope's tabulated quadrupole moment Q (Stone, IAEA, INDC(NDS)-0833, 2021). A site's number counts its element's sites in the structure's order.", "Spin–orbit coupling is left out, which can move the gradients at and beside Pa. In our tests it moved some heavy elements' by next to nothing, and Bi's in Bi₂Se₃ by over half.", "Our tests had no ²H.", "The remaining notes are on the crystal's structure and ground state.", "Few compounds of Pa have been made, so a missing competing phase is likelier than usual.", "DFT can miss strong correlation in the 5f bands of protactinium, so the real states at the Fermi level may be quite different."], "caution": "The crystal's structure or ground state is in some doubt; see the notes after the results.", "values": {"sites": {"Pa": {"Vzz_1e21_V_per_m2": null}, "H1": {"Vzz_1e21_V_per_m2": -0.19, "asymmetry": 0.09, "Vzz_axis": "along c (towards a neighbouring H)", "isotope": "2H", "quadrupole_coupling_size_MHz": 0.013, "highest_NQR_line_MHz": 0.01}, "H2": {"Vzz_1e21_V_per_m2": -0.21, "asymmetry": 0.09, "Vzz_axis": "towards a neighbouring H", "isotope": "2H", "quadrupole_coupling_size_MHz": 0.015, "highest_NQR_line_MHz": 0.011}, "H3": {"Vzz_1e21_V_per_m2": -0.28, "asymmetry": 0.36, "Vzz_axis": "towards a neighbouring H", "isotope": "2H", "quadrupole_coupling_size_MHz": 0.019, "highest_NQR_line_MHz": 0.016}}}, "structure": {"cell": {"a": 5.724, "b": 11.429, "c": 4.215}, "sites": [["Pa", "8j", 0.2467, 0.3756, 0], ["H", "4a", 0, 0, 0.25], ["H", "8g", 0, 0.2488, 0.25], ["H", "8j", 0.1363, 0.5685, 0]], "relaxed_in": "r²SCAN", "starting_structure": "a calculated one from the Alexandria database"}, "ground_state": {"method": "r²SCAN", "program": "dft", "energy_above_hull_meV_per_atom": 26, "magnetic_order": "none"}, "notes_on_the_results": {"notes": ["In 10²¹ V/m², Vzz comes out as −4.76 (asymmetry 0.52) at Pa. That isn't given as a value, since the f shell may be partly filled, and this calculation can't be relied on for which of its orbitals are filled.", "The remaining notes are on the crystal's structure and ground state.", "Learned potentials relaxed some other structures of this formula and put them higher, and DFT didn't calculate them, so one may still be lower."]}, "run_times": {"this_property": ["r²SCAN single point with electric field gradients, 2 runs (14 atoms): 10 s (1,280 k-points) and 13 s (648 k-points) on 16 vCPUs."]}}